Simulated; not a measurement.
{"formula": "K3RuH7", "space_group": "Fmm2", "property": "orbital make-up of the electronic states", "method": {"name": "r²SCAN, with Löwdin's projections of the states", "program": "our DFT code", "known_error": "In our tests on 61 crystals, our DFT code and VASP agreed within 0.05 eV on a centre and 1 point on a share nine times in ten, but another choice of orbitals often changes a share by 10 to 60% of itself, and typically moves a centre by 0.1 eV, or by 0.3 for an early metal's d and 0.7 for a metal's p."}, "notes": ["Our DFT code projects the states on free atoms' orbitals, made orthogonal by Löwdin's method, and our own script averages over energy, so counts and shares are approximate.", "A shell's centre is the mean energy of the middle 80% of its filled states, over all its element's atoms, and its marks are the means around their 10% and 90% points. Its count includes its share of the bonds, so a formally empty shell has one too.", "Energies are from the valence-band top, and states are counted down to −12 eV, or −17 for K 3p. A shell may have gaps between its marks, so its centre is a mean and needn't be a level. Weight in a distant band can pull a mark far out, and the centre too.", "The shares of the highest filled and the lowest empty state are means over any states that are degenerate with them. Those within 0.3 eV can differ, since a flatter band nearby can outweigh that state.", "The remaining notes are on the crystal's structure and ground state.", "The gap in r²SCAN is typically 20 to 30% too narrow, by our tests."], "caution": "Some of these results are doubtful; see the notes after them.", "values": {"filled_shells": {"K 3p": {"electrons_per_atom": 6.0, "centre_eV": -13.8, "lower_mark_eV": -14.4, "upper_mark_eV": -13.5}, "Ru 4d": {"electrons_per_atom": 7.5, "centre_eV": -1.6, "lower_mark_eV": -3.6, "upper_mark_eV": 0.0}, "H 1s": {"electrons_per_atom": 1.3, "centre_eV": -2.78, "lower_mark_eV": -5.1, "upper_mark_eV": -1.6}}, "shares_within_0.3_eV_of_the_valence_band_top_percent": {"Ru 4d": 97, "the rest": 2}, "shares_within_0.3_eV_of_the_conduction_band_bottom_percent": {"Ru 4d": 28, "H 1s": 22, "the rest": 50}, "shares_of_the_highest_filled_state_percent": {"Ru 4d": 99, "the rest": 1}, "shares_of_the_lowest_empty_state_percent": {"Ru 4d": 29, "H 1s": 17, "the rest": 54}}, "structure": {"cell": {"a": 8.333, "b": 8.812, "c": 8.164}, "sites": [["K", "4a", 0, 0, 0], ["K", "8b", 0.25, 0.25, 0.2373], ["Ru", "4a", 0, 0, 0.4822], ["H", "4a", 0, 0, 0.6872], ["H", "8c", 0, 0.1955, 0.4827], ["H", "8d", 0.1111, 0, 0.3171], ["H", "8d", 0.1918, 0, 0.5375]], "relaxed_in": "r²SCAN", "starting_structure": "a calculated one from the Alexandria database"}, "ground_state": {"method": "r²SCAN", "program": "our DFT code", "energy_above_hull_meV_per_atom": 7, "magnetic_order": "none"}, "notes_on_the_results": {"notes": ["The highest energy at which K 3p holds most of the states is −13.45 eV, and the next band begins 7.35 eV above that.", "The rest of the states lies in shells that aren't named, such as most elements' outer s, or in no orbital, as between the atoms. At the conduction-band bottom it is so large that the named shells are a poor description. Most metals' empty p shells aren't projected on, so their neighbours' counts and shares take in part of that weight.", "The remaining notes are on the crystal's structure and ground state.", "The crystal lies 7 meV per atom above another structure of this formula, one built by analogy with a form of Na₃RuH₇, in space group P4_2/mnm."]}, "run_times": {"this_property": ["Our DFT code, r²SCAN single point with density of states (11 atoms, 6×6×6 k-mesh, 13×13×13 k-mesh for the density of states): 40 s on 16 vCPUs (Intel Xeon)."]}}